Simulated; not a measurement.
{"formula": "Hf2RhIn", "space_group": "P4/mmm", "property": "optical response and colour of a metal", "method": {"name": "r²SCAN", "program": "dft", "known_error": "In our tests on 21 metals, its reflectance near 633 nm missed the measured one by 4 percentage points in the median, but by 19 to 28 in copper, TiN and AuAl₂, and in an earlier test by 38 in VN."}, "notes": ["The spectrum is that of independent particles, without local fields or spin–orbit coupling. The free electrons' damping isn't calculated, but taken as 0.1 eV. The transitions between bands are smeared by 0.1 eV, and their lifetimes, which would smooth peaks and dips, are left out.", "A reflectance is a flat surface's at normal incidence, and the colour is that of its mirror reflection in daylight. They and ε are means over polarisations. The film is free-standing and has that mean ε, and the sunlight is AM1.5G. The sphere is far smaller than the wavelength, and a value for a range is a mean over photon energy.", "These are the figures of the magnetic order that is given, and can change much with that order. The plasma energy and colour can be far off if the moments are false.", "The lowest plasmon is taken as the first energy at which ε₁ rises through zero with an ε₂ under 2, or under 5 if that zero is sharp. The strongest peak of energy loss can lie far higher. Over 8 eV ε₁ often grazes zero, so the plasmon can be many eV wide, and another zero could have counted. Its energy hasn't been tested against measurement."], "caution": "The crystal's structure or ground state is in some doubt; see the notes after the results.", "structure": {"cell": {"a": 3.057, "c": 8.271}, "sites": [["Hf", "2g", 0, 0, 0.2179], ["Rh", "1c", 0.5, 0.5, 0], ["In", "1d", 0.5, 0.5, 0.5]], "relaxed_in": "r²SCAN", "starting_structure": "a calculated one from the Alexandria database"}, "values": {"unscreened_plasma_energy_of_free_electrons_eV": 3.71, "polarisation_of_plasmon_and_onset": "none, as they are those of the mean ε", "lowest_plasmon_eV": 12.12, "interband_onset_eV": null, "reflectance_percent": {"450 nm": 47, "550 nm": 49, "633 nm": 51, "650 nm": 51}, "permittivity_at_633_nm": {"ε1": 4.0, "ε2": 21}, "interband_ε2": {"0.5 eV": 41, "0.75 eV": 33, "1 eV": 36, "1.25 eV": 30, "1.5 eV": 22, "2 eV": 20, "3 eV": 16, "5 eV": 13}, "colour_CIELAB": {"L*": 76, "a*": 1, "b*": 2, "C*": 2}, "sunlight_absorbed_by_an_opaque_piece_percent": 46, "daylight_through_a_10_nm_film_percent": 24, "width_of_hyperbolic_range_eV": 0.0, "absorption_of_a_small_sphere_in_water_um2_per_um3": {"400 to 700 nm": 13, "700 to 1350 nm": 5.4}, "mean_interband_ε2_from_800_to_2500_nm": 32}, "ground_state": {"method": "r²SCAN", "program": "dft", "energy_above_hull_meV_per_atom": 104, "magnetic_order": "antiferromagnetic"}, "notes_on_the_results": {"notes": ["The free electrons' plasma energy is 3.71 eV (3.7 across c and 3.8 along c). The mean ε₁ first rises through zero at 0.68 eV, but with an ε₂ of 36 that is too damped to count as a plasmon. The lowest zero that is sharp, or has little loss, is the plasmon at 12.12 eV.", "The mean ε₂ of the transitions between bands is already over 1 at 0.3 eV, the lowest energy that is looked at, so no onset is given. A clear window, in which it stays under 1 just above the plasmon, is looked for only where the plasmon lies under 5 eV.", "At 633 nm, depending on the polarisation, it reflects 54% across c and 45% along c, a contrast of 9 points.", "The absorption of a small sphere of it in water has no strong, clear peak between 0.5 and 5 eV, but rises to 38 μm² per μm³ by 5 eV. The sphere's plasmon needs ε₁ near −3.5 and a small ε₂.", "From 4.53 eV to 5.62 eV, ε₁ is negative for one polarisation and positive for another, and that is the widest of several such stretches. But to count as hyperbolic it has to be larger in size than ε₂ in both, and no such range is 0.05 eV wide. Within that stretch it comes nearest at 5.11 eV, where ε is −3.5 + 14i across c and 3.1 + 12i along c.", "The remaining notes are on the crystal's structure and ground state.", "DFT often gives a metal weak moments that the real one lacks, so this one's may not be real."]}, "run_times": {"this_property": ["r²SCAN single point with independent-particle optics (8 atoms, 1,350 k-points, 160 bands, k·p interpolation between the k-points, spin-polarised): 3.2 min on 16 vCPUs (AMD EPYC)."]}}